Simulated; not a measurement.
{"formula": "Hf3CPN", "space_group": "P-3m1", "property": "optical response and colour of a metal", "method": {"name": "r²SCAN", "program": "dft", "known_error": "In our tests on 21 metals, its reflectance near 633 nm missed the measured one by 4 percentage points in the median, but by 19 to 28 in copper, TiN and AuAl₂, and in an earlier test by 38 in VN."}, "notes": ["The spectrum is that of independent particles, without local fields or spin–orbit coupling. The free electrons' damping isn't calculated, but taken as 0.1 eV. The transitions between bands are smeared by 0.1 eV, and their lifetimes, which would smooth peaks and dips, are left out.", "A reflectance is a flat surface's at normal incidence, and the colour is that of its mirror reflection in daylight. They and ε are means over polarisations. The film is free-standing and has that mean ε, and the sunlight is AM1.5G. The sphere is far smaller than the wavelength, and a value for a range is a mean over photon energy.", "The lowest plasmon is taken as the first energy at which ε₁ rises through zero with an ε₂ under 2, or under 5 if that zero is sharp. The strongest peak of energy loss can lie far higher. Over 8 eV ε₁ often grazes zero, so the plasmon can be many eV wide, and another zero could have counted. Its energy hasn't been tested against measurement."], "structure": {"cell": {"a": 3.349, "c": 17.15}, "sites": [["Hf", "1a", 0, 0, 0], ["Hf", "1b", 0, 0, 0.5], ["Hf", "2d", "1/3", "2/3", 0.1459], ["Hf", "2d", "1/3", "2/3", 0.3516], ["C", "2d", "1/3", "2/3", 0.5796], ["P", "2c", 0, 0, 0.2457], ["N", "2d", "1/3", "2/3", 0.9265]], "relaxed_in": "r²SCAN", "starting_structure": "a calculated one from the Open Quantum Materials Database"}, "values": {"unscreened_plasma_energy_of_free_electrons_eV": 3.42, "least_unscreened_plasma_energy_over_polarisations_eV": 1.73, "polarisation_of_plasmon_and_onset": "across c", "lowest_plasmon_eV": 20.7, "interband_onset_eV": null, "reflectance_percent": {"450 nm": 42, "550 nm": 52, "633 nm": 64, "650 nm": 66}, "permittivity_at_633_nm": {"ε1": -8.8, "ε2": 14}, "interband_ε2": {"0.5 eV": 64, "0.75 eV": 48, "1 eV": 35, "1.25 eV": 30, "1.5 eV": 35, "2 eV": 13, "3 eV": 9.9, "5 eV": 7.3}, "plasmonic_quality_−ε1/ε2_at_633_nm": 0.62, "colour_CIELAB": {"L*": 78, "a*": 4, "b*": 11, "C*": 12}, "sunlight_absorbed_by_an_opaque_piece_percent": 40, "daylight_through_a_10_nm_film_percent": 33, "width_of_hyperbolic_range_eV": 0.0, "absorption_of_a_small_sphere_in_water_um2_per_um3": {"400 to 700 nm": 22, "700 to 1350 nm": 4.4}, "mean_interband_ε2_from_800_to_2500_nm": 40}, "ground_state": {"method": "r²SCAN", "program": "dft", "energy_above_hull_meV_per_atom": 112, "magnetic_order": "none"}, "notes_on_the_results": {"notes": ["The free electrons' plasma energy is 3.42 eV (4.0 across c and 1.7 along c). The plasmon is given for light polarised across c, where the crystal conducts best. That polarisation's ε₁ first rises through zero at 2.48 eV, but with an ε₂ of 7.7 that is too damped to count as a plasmon. The lowest zero that is sharp, or has little loss, is the plasmon at 20.70 eV.", "For light polarised across c, the ε₂ of the transitions between bands is already over 1 at 0.3 eV, the lowest energy that is looked at, so no onset is given. A clear window, in which it stays under 1 just above the plasmon, is looked for only where the plasmon lies under 5 eV.", "At 633 nm, depending on the polarisation, it reflects 63% across c and 65% along c, a contrast of 3 points by the unrounded values.", "The absorption of a small sphere of it in water has no strong, clear peak between 0.5 and 5 eV. The sphere's plasmon needs ε₁ near −3.5 and a small ε₂.", "From 0.3 eV, the lowest energy that is looked at, to 1.55 eV, ε₁ is negative for one polarisation and positive for another, and that is the widest of several such stretches. But to count as hyperbolic it has to be larger in size than ε₂ in both, and no such range is 0.05 eV wide. Within that stretch it comes nearest at 0.47 eV, where ε is −54 + 87i across c and 33 + 57i along c."]}, "run_times": {"this_property": ["r²SCAN single point with independent-particle optics (12 atoms, 441 k-points, 175 bands, k·p interpolation between the k-points): 2.1 min on 4 vCPUs (AMD EPYC)."]}}